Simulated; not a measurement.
{"formula": "Ca4AuSn3", "space_group": "P4/mmm", "property": "surface energy and work function", "of": {"face": "(1 0 0)", "terminations": ["Ca (out of 4 Ca), with 2 Sn (out of AuSn3) at 1.78 Å and 4 Ca at 3.55 Å beneath it as cut", "AuSn (out of AuSn3), with 3 Ca (out of 4 Ca) at 1.78 Å and AuSn3 at 3.55 Å beneath it as cut"]}, "method": {"name": "r²SCAN on a slab", "program": "dft", "known_error": "In our r²SCAN tests, work functions were 0.2 eV too low on average and up to 0.7 (37 faces of 16 crystals), and five elements' mean surface energies within 21% of measurement; compounds' are untested."}, "notes": ["The surface stress is rough: in our test on one face of a metal, it went from 0.8 to 1.9 N/m with the mesh and the thickness.", "The cut isn't flat, but goes round some atoms.", "The slab's two sides differ, so its energy and stress are their means, and any pair of numbers is in the order of the terminations.", "The slab is bare and stoichiometric. A learned potential (PET-OMat) chose its cut and starting positions, from which r²SCAN relaxed it, with its middle held. A reconstruction may have been missed, and no other thickness was tried.", "The values leave out spin–orbit coupling."], "structure": {"cell": {"a": 3.552, "c": 16.997}, "sites": [["Ca", "2g", 0, 0, 0.108], ["Ca", "2g", 0, 0, 0.3671], ["Au", "1c", 0.5, 0.5, 0], ["Sn", "1d", 0.5, 0.5, 0.5], ["Sn", "2h", 0.5, 0.5, 0.2367]], "relaxed_in": "r²SCAN", "starting_structure": "a calculated one from the Alexandria database", "slab": {"atoms": 24, "thickness_A": 10.7, "surface_cell": {"a": 3.55, "b": 17.0, "gamma": 90.0}}}, "values": {"mean_surface_energy_J_per_m2": 0.89, "work_function_eV": [2.9, 3.86], "mean_tensile_surface_stress_averaged_over_directions_N_per_m": 0.3, "outer_atoms_move_out_from_slab_middle_A": [{"Ca": -0.35}, {"Au": -0.21, "Sn": -0.45}]}, "ground_state": {"method": "r²SCAN", "program": "dft", "energy_above_hull_meV_per_atom": 51, "magnetic_order": "none"}, "notes_on_the_results": {"notes": ["The cut breaks 19.9 Ca–Sn (3.33 to 3.38 Å), 6.6 Ca–Au (3.11 Å), 6.6 Ca–Ca (3.55 Å), 5.0 Sn–Sn (3.55 Å) and 1.7 Au–Au (3.55 Å) bonds per nm², for the two new faces together.", "Another cut of this face gives 0.96 J/m², as the mean of its two sides.", "Another cut of this face gives 1.0 J/m²."]}, "run_times": {"this_property": ["The learned potential PET-OMat, first guess at the structure, which DFT may not use (8 atoms): 11 s on 4 vCPUs (AMD EPYC).", "The learned potential PET-OMat, screening and relaxations of candidate slabs, 3 runs (at most 112 atoms): from 26 s (1 face) to 5.5 min (15 faces) on 16 vCPUs (AMD EPYC), summing to 6.5 min.", "r²SCAN relaxation in a fixed cell, 6 runs (cell with vacuum): from 31 s (16 atoms, 64 k-points, 4 steps) to 1.7 min (24 atoms, 33 k-points, 6 steps) on 16 vCPUs (Intel Xeon), summing to 7.2 min.", "r²SCAN single point, 10 runs: from 24 s (8 atoms, 1,216 k-points) to 2.6 min (24 atoms, 64 k-points, cell with vacuum) on 16 vCPUs (Intel Xeon), summing to 12 min.", "Together these used 6.9 vCPU-hours.", "These runs were for 6 cuts of its faces together."]}}